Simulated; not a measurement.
{"formula": "LaGaO3", "space_group": "Pnma", "property": "relaxed structure and ground state", "method": {"name": "AM05", "program": "VASP 6.6.1", "in_general": "The crystal is relaxed with density functional theory in VASP, a plane-wave PAW code, using AM05, a GGA functional, with spin. DFT starts from a learned potential's guess (PET-MAD or PET-OMat) where that lies near the starting structure, and from the starting structure too where the guess goes far. A few collinear magnetic orders are tried wherever a moment survives, and the relaxation keeps the starting symmetry unless such an order lowers it. All this is at 0 K, for perfectly ordered crystals, without zero-point energy, spin–orbit coupling, a Hubbard U or long-range dispersion forces. VASP gives the energies, forces and stresses, and our own optimiser moves the atoms and the cell, with the stress corrected for the finite cutoff."}, "values": {"volume_Å3_per_atom": 11.79, "density_g_per_cm3": 7.23, "band_gap_eV": 3.68, "least_direct_gap_eV": 3.8, "magnetic_order": "none"}, "structure": {"cell": {"a": 5.51, "b": 7.78, "c": 5.501}, "sites": [["La", "4c", 0.0301, 0.25, 0.4927], ["Ga", "4a", 0, 0, 0], ["O", "4c", -0.0132, 0.25, 0.9252], ["O", "8d", 0.2186, 0.5404, 0.7195]], "relaxed_in": "AM05", "starting_structure": "a measured one from the Crystallography Open Database", "before_relaxation": {"space_group": "Pnma", "cell": {"a": 5.49, "b": 7.771, "c": 5.523}, "sites": [["La", "4c", 0.0175, 0.25, 0.4964], ["Ga", "4a", 0, 0, 0], ["O", "4c", 0.005, 0.25, 0.9335], ["O", "8d", 0.219, 0.5371, 0.72]]}}, "measured": ["Measured at an unlisted temperature: a = 5.490 Å, b = 7.771 Å and c = 5.523 Å (Vasylechko et al., Materials Research Bulletin 35, 333, 2000; COD 1526869). The relaxed volume is 0.1% larger. In the measured cell, the relaxed fractional coordinates put every atom within 0.11 Å of its measured place."], "notes_on_the_results": {"notes": ["Relaxed LaGaO₃: space group Pnma, 20 atoms in the primitive cell, 11.79 Å³ per atom, 7.23 g/cm³", "Neighbours: La has 9 O at 2.39 to 3.03 Å [1 more O at 3.13 Å]. Ga has 6 O (2 at 1.98 and 4 at 1.99 Å) [GaO₆ octahedron]. O1 has 2 Ga at 1.99 Å (156° apart) and 3 La (1 at 2.39, 1 at 2.56 and 1 at 3.03 Å). O2 has 2 Ga at 1.98 and 1.99 Å (157° apart) and 3 La (1 at 2.43, 1 at 2.61 and 1 at 2.78 Å). The shortest La–Ga distance is 3.24 Å, La–La 3.84 Å and Ga–Ga 3.89 Å.", "Elemental O couldn't be calculated in AM05, so there is no formation energy.", "Magnetism: no moments survive from a start with parallel spins.", "Band gap (AM05): 3.68 eV, indirect, from the zone-boundary point k = (0.5, 0, 0.5) to Γ. The least direct gap is 3.80 eV, at Γ. Here k is in the reciprocal axes of the conventional cell."]}, "run_times": {"this_calculation": ["VASP, AM05 single point, 2 runs (20 atoms): 63 s (24 k-points, spin-polarised, light settings) and 2.3 min (96 k-points) on 32 vCPUs.", "The learned potential PET-OMat, finite-difference Hessian to precondition DFT's relaxation (20 atoms): 13 s on 4 vCPUs (Intel Xeon).", "VASP, AM05 relaxation (20 atoms, 24 k-points, 7 steps): 6.7 min on 32 vCPUs (AMD EPYC).", "VASP, AM05 single point with band energies (20 atoms, 36 k-points, bands at 89 k-points): 6.4 min on 32 vCPUs (AMD EPYC).", "Together these used 8.8 vCPU-hours."]}}